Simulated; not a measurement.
{"formula": "Cu2MnCl5", "space_group": "Cm", "property": "relaxed structure and formation energy", "method": {"name": "r²SCAN+U+rVV10 (U = 1.7 eV on Mn)", "program": "dft", "known_error": "On oxides and halides with a U in our tests, it missed measured formation enthalpies by 0.03 eV per atom and volumes by 2% on average. Its competing phases and elements may have used any of our builds. Put on one zero, their energies agreed within 0.13 meV per atom in nine of ten, but about one magnetic run in fifty ended in another state."}, "notes": ["A learned potential took the relaxation's first steps, and DFT finished it. No distortion of lower symmetry was looked for, except any that an order of spins or orbitals brings, so the crystal may be unstable against one.", "The hull is built from a list of measured and predicted phases of these elements, in the same method. Most of those were relaxed by a learned potential and then loosely by DFT, which in a few left the potential's cell as it was.", "The energies of the metals with a U, and of O₂, F₂ and Cl₂, each have a shift that is fitted to measured formation enthalpies.", "A label such as Cl1 counts that element's sites, in the structure's order.", "The formation energy is relative to fcc Cu, Mn's fitted energy and Cl₂'s fitted energy.", "Our list of phases has no other structure of this formula, so none was compared.", "r²SCAN binds monovalent Cu in halides too weakly against divalent Cu and the metal, by 0.3 to 0.5 eV for each Cu atom in our tests against measurement. So it makes the real CuCl, CuBr and CuI unstable, and halides with less Cu too stable.", "r²SCAN+U+rVV10 can choose the wrong magnetic order, or give one to a crystal that really has none."], "caution": "Some of these results are doubtful; see the notes after them.", "values": {"formation_energy_eV_per_atom": -0.935, "energy_above_hull_meV_per_atom": 104, "band_gap_eV": 0.0, "states_at_fermi_level_per_eV_per_atom": 0.03, "unenhanced_sommerfeld_coefficient_mJ_per_K2_per_mol_of_atoms": 0.08, "density_g_per_cm3": 3.26, "volume_Å3_per_atom": 22.86, "magnetic_order": "antiferromagnetic", "kind_of_order_is_decided_in_this_method": false, "net_moment_μB_per_formula_unit": 0.0, "dimensions_of_bonding": 3, "is_polar": true, "nearest_neighbours_Å": {"Cu–Cl": 2.31, "Mn–Cl": 2.38}, "neighbours": {"Cu": "5 Cl at 2.31 to 2.54 Å [distorted CuCl₅ square pyramid]", "Mn": "5 Cl at 2.38 to 2.53 Å [MnCl₅ square pyramid]", "Cl1": "1 Mn at 2.38 Å and 2 Cu at 2.54 Å", "Cl2": "2 Cu at 2.31 Å and 1 Mn at 2.53 Å", "Cl3": "2 Cu at 2.35 Å and 1 Mn at 2.48 Å", "Cl4": "1 Mn at 2.42 Å and 2 Cu at 2.45 Å"}, "shortest_distances_of_other_pairs_Å": {"Cu–Mn": 3.21, "Cu–Cu": 3.53}, "lowest_mixture_of_other_formulas": [{"formula": "Cu3Cl4", "space_group": "I-42m", "share_of_atoms": 0.438, "formation_energy_eV_per_atom": -0.661, "structure_is_from": "OQMD"}, {"formula": "MnCl2", "space_group": "R-3m", "share_of_atoms": 0.375, "formation_energy_eV_per_atom": -1.635, "structure_is_from": "the Materials Project"}, {"formula": "CuCl2", "space_group": "C2/m", "share_of_atoms": 0.188, "formation_energy_eV_per_atom": -0.73, "structure_is_from": "the Materials Project"}], "energy_above_that_mixture_meV_per_atom": 104}, "structure": {"cell": {"a": 10.159, "b": 7.816, "c": 5.901, "beta": 128.69}, "sites": [["Cu", "4b", 0, 0.2256, 0], ["Mn", "2a", 0.2031, 0, 0.613], ["Cl", "2a", 0.1726, 0, 0.9808], ["Cl", "2a", 0.517, 0, 0.8745], ["Cl", "2a", 0.9139, 0, 0.1437], ["Cl", "4b", 0.2287, 0.2919, 0.5105]], "relaxed_in": "r²SCAN+U+rVV10 (U = 1.7 eV on Mn)", "before_relaxation": {"source": "a calculated one from the Alexandria database", "space_group": "Cm", "cell": {"a": 10.764, "b": 7.288, "c": 6.279, "beta": 117.81}, "sites": [["Cu", "4b", 0, 0.2339, 0], ["Mn", "2a", 0.1389, 0, 0.4825], ["Cl", "2a", 0.0561, 0, 0.7711], ["Cl", "2a", 0.4014, 0, 0.8143], ["Cl", "2a", 0.8994, 0, 0.1257], ["Cl", "4b", 0.1946, 0.2731, 0.3581]]}}, "notes_on_the_results": {"notes": ["The states at the Fermi level are averaged over about 0.1 eV. Its bands overlap so little that this average may be what gives it most of them, so they and the Sommerfeld coefficient are only rough.", "The crystal's relaxation moved far from the starting structure.", "Through its 5 Cl, Cu shares edges with 1 Cu and 2 Mn, and corners with 3 Cu (Cu–Cl–Cu 136 to 160°) and 1 Mn. Through its 5 Cl, Mn shares edges with 4 Cu, and corners with 2 Cu.", "The magnetic order is undecided, since the lowest states are too close to rank with confidence.", "Occupations of the d shells' natural orbitals, out of 1 for each spin, with U = 1.7 eV on Mn: Mn, majority 1.00 × 4, 0.99 and minority 0.11, 0.07, 0.05, 0.04, 0.03.", "The electrons with a U may settle in several states, and this is the lowest that a search found in this cell.", "Any gap is under 0.05 eV, as the valence and conduction bands touch or nearly do. They are at most 0.02 eV apart.", "The crystal comes out as a metal with its U, which suits insulators: a U favours moments, and an order of charges or orbitals that would open a gap can be missed."]}, "run_times": {"relaxation_and_ground_state": ["The learned potential PET-OMat, first guess at the structure, which DFT may not use (8 atoms): 9 s on 4 vCPUs (AMD EPYC).", "r²SCAN+U+rVV10 single point, 9 runs (spin-polarised): from 20 s (16 atoms, 16 k-points, light settings) to 41 s (8 atoms, 128 k-points, light settings) on 4 vCPUs (Intel Xeon), summing to 4.5 min.", "r²SCAN+U+rVV10 single point, 22 runs (spin-polarised): from 7 s (8 atoms, 144 k-points, light settings) to 37 s (16 atoms, 120 k-points) on 16 vCPUs, summing to 6.4 min.", "r²SCAN+U+rVV10 search for the lowest filling of the orbitals, 2 runs (spin-polarised, light settings): 35 s (16 atoms, 9 k-points) and 41 s (8 atoms, 12 k-points) on 4 vCPUs (Intel Xeon).", "r²SCAN+U+rVV10 relaxation, 2 runs (8 atoms, spin-polarised): 16 s (96 k-points, 4 steps) and 75 s (189 k-points, 14 steps) on 16 vCPUs (Intel Xeon).", "r²SCAN+U+rVV10 single point with band energies, 3 runs (16 atoms, 120 k-points, spin-polarised): from 39 s (bands at 28 k-points) to 1.7 min (bands at 204 k-points) on 16 vCPUs (Intel Xeon), summing to 3.1 min.", "Together these used 3.3 vCPU-hours."]}}